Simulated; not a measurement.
{"formula": "HgSe", "space_group": "F-43m", "property": "the elastic constants, and the bulk, shear and Young's moduli, in a hybrid", "method": {"name": "small strains in a hybrid, starting from the crystal as relaxed in HSEsol", "program": "dft", "run_in": "HSEsol", "as_run": ["The DFT code strained the relaxed crystal in HSEsol. Its stresses are corrected for a coarse k-mesh by runs of r²SCAN. r²SCAN has next to no gap there, so that correction is rough."], "in_general": "The crystal is strained slightly along each independent direction, in the hybrid that relaxed it and its own magnetic order. Each cell's atoms are relaxed on a coarse k-mesh, and r²SCAN's change of stress on a fine one corrects for that, except in a magnetic or correlated insulator, or where a strain nearly closes r²SCAN's gap. The moduli are Hill's means at 0 K. The DFT code relaxes the crystal and each strained cell's atoms, and gives the stresses. Our own scripts combine them and fit the constants."}, "caution": "Some of these results are doubtful; see the notes after them.", "structure": {"cell": {"a": 6.103}, "sites": [["Hg", "4a", 0, 0, 0], ["Se", "4c", 0.25, 0.25, 0.25]], "relaxed_in": "HSEsol", "starting_structure": "a measured one from the Crystallography Open Database"}, "values": {"bulk_modulus_in_GPa": 56, "shear_modulus_in_GPa": 17, "Young's_modulus_in_GPa": 46}, "notes_on_the_results": {"notes": ["The DFT code strained the relaxed crystal in HSEsol. Its stresses are corrected for a coarse k-mesh by runs of r²SCAN. r²SCAN has next to no gap there, so that correction is rough.", "Elastic constants in GPa (atoms relaxed under strains of about 2%): C₁₁ = 68.5, C₁₂ = 50.3, C₄₄ = 25.1.", "A polycrystal, by Hill's mean: bulk modulus 56.4 GPa, shear modulus 16.7 GPa, Young's modulus 45.6 GPa, Poisson's ratio 0.37.", "With 1,000 k-points on the coarse mesh in place of 729, the bulk and shear moduli are 56.4 and 16.7 GPa, and single strains' stiffnesses move by up to 1%.", "Held at the hybrid's lattice and not its own, and with its atoms relaxed, r²SCAN gives a bulk modulus of 60.4 GPa and a shear modulus of 11.9 GPa."], "on_the_method": {"caveats": ["With 1,000 k-points on the coarse mesh in place of 729, the bulk and shear moduli are 56.4 and 16.7 GPa, and single strains' stiffnesses move by up to 1%."]}}, "run_times": {"this_calculation": ["r²SCAN relaxation in a fixed cell for the elastic constants (2 atoms, 19×19×19 k-mesh, 1 step): 25 s on 4 vCPUs (AMD EPYC).", "r²SCAN relaxation in a fixed cell for the elastic constants, 2 runs (2 atoms, 19×19×19 k-mesh, 3 steps): 36 to 38 s each on 16 vCPUs (AMD EPYC).", "HSEsol relaxation in a fixed cell for the elastic constants, 2 runs (2 atoms, 9×9×9 k-mesh, 4 steps): 98 s to 2.2 min each on 16 vCPUs (AMD EPYC).", "r²SCAN single point for the elastic constants, 6 runs (2 atoms): from 4 s (9×9×9 k-mesh) to 70 s (19×19×19 k-mesh) on 4 vCPUs, summing to 1.9 min.", "HSEsol single point for the elastic constants, 2 runs (2 atoms, 10×10×10 k-mesh): 55 to 94 s each on 16 vCPUs.", "Together these used 2.2 vCPU-hours."]}}